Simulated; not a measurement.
{"formula": "Mg3P2", "space_group": "R-3c", "property": "effective masses", "method": {"name": "r²SCAN without spin–orbit coupling or phonons, as the bare bands' conductivity masses, averaged over each edge's carriers at 300 K", "program": "The DFT code and BoltzTraP2 26.3.1", "known_error": "In our tests against HSE06 with spin–orbit coupling, r²SCAN's mean masses were 8% off for the electrons of 12 semiconductors and 13% off for the holes of nine, which were mostly too light."}, "notes": ["A carrier's mass is the harmonic mean over directions.", "The distance to the next band is the least at one k-point, among the states within 0.1 eV of the edge.", "The remaining notes are on the crystal's structure and ground state.", "The gap in r²SCAN is typically 20 to 30% too narrow, by our tests."], "caution": "The crystal's structure or ground state is in some doubt; see the notes after the results.", "values": {"electron_mass_mₑ": 0.62, "electron_masses_by_direction_mₑ": {"in the ab plane": 0.74, "along c": 0.46}, "electron_density_of_states_mass_mₑ": 1.4, "effective_density_of_conduction_states_at_300_K_per_cm3": 4.1e+19, "conduction_bottom_at": "Γ", "distance_to_the_next_conduction_band_eV": 0.0, "hole_mass_mₑ": 0.56, "hole_masses_by_direction_mₑ": {"in the ab plane": 2.3, "along c": 0.22}, "hole_density_of_states_mass_mₑ": 0.95, "effective_density_of_valence_states_at_300_K_per_cm3": 2.3e+19, "valence_top_at": "Γ", "distance_to_the_next_valence_band_eV": 0.42}, "structure": {"cell": {"a": 6.612, "c": 16.44}, "sites": [["Mg", "18e", 0.2806, 0, 0.25], ["P", "12c", 0, 0, 0.1351]], "relaxed_in": "r²SCAN", "starting_structure": "a calculated one from the Open Quantum Materials Database"}, "ground_state": {"method": "r²SCAN", "program": "dft", "energy_above_hull_meV_per_atom": 73, "magnetic_order": "none"}, "notes_on_the_results": {"notes": ["Two bands meet at the conduction bottom, to within 5 meV.", "The remaining notes are on the crystal's structure and ground state.", "The crystal lies 73 meV per atom above another structure of this formula, a measured one (COD 1011360) in space group Ia-3."]}, "run_times": {"this_property": ["r²SCAN single point with band energies (10 atoms, 50 k-points, bands at 40 k-points): 6 s on 4 vCPUs (AMD EPYC).", "r²SCAN single point with band energies, 5 runs (10 atoms, 50 k-points): from 6 s (bands at 151 k-points) to 9 s (bands at 255 k-points) on 16 vCPUs (AMD EPYC), summing to 38 s.", "BoltzTraP2, band interpolation and Boltzmann transport (10 atoms, 3 bands, 571 irreducible k-points): 21 s on 4 vCPUs (AMD EPYC).", "Together these used 12 vCPU-minutes."]}}